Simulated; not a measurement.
{"formula": "TiNiGa", "space_group": "P6_3/mmc", "property": "orbital make-up of the electronic states", "method": {"name": "r²SCAN, with Löwdin's projections of the states", "program": "our DFT code", "known_error": "In our tests on 61 crystals, our DFT code and VASP agreed within 0.05 eV on a centre and 1 point on a share nine times in ten, but another choice of orbitals often changes a share by 10 to 60% of itself, and typically moves a centre by 0.1 eV, or by 0.3 for an early metal's d and 0.7 for a metal's p."}, "notes": ["Our DFT code projects the states on free atoms' orbitals, made orthogonal by Löwdin's method, and our own script averages over energy, so counts and shares are approximate.", "A shell's centre is the mean energy of the middle 80% of its filled states, over all its element's atoms, and its marks are the means around their 10% and 90% points. Its count includes its share of the bonds, so a formally empty shell has one too.", "Energies are from the Fermi level, and states are counted down to −12 eV, or −17 for Ti 3d, Ga 4s and Ga 4p. A shell may have gaps between its marks, so its centre is a mean and needn't be a level. Weight in a distant band can pull a mark far out, and the centre too.", "Densities of states are of both spins, and are converged to about 5%, except beside narrow peaks and in dips. Those at the Fermi level are averaged over about 0.1 eV, so beside a steep edge they take in its tail.", "The rest of the states lies in shells that aren't named, such as most elements' outer s, or in no orbital, as between the atoms. Most metals' empty p shells aren't projected on, so their neighbours' counts and shares take in part of that weight.", "The remaining notes are on the crystal's structure and ground state.", "r²SCAN can give a metal moments that are too large, or that the real one lacks, and can choose the wrong order."], "caution": "The crystal's structure or ground state is in some doubt; see the notes after the results.", "structure": {"cell": {"a": 4.167, "c": 5.419}, "sites": [["Ti", "2a", 0, 0, 0], ["Ni", "2c", "1/3", "2/3", 0.25], ["Ga", "2d", "1/3", "2/3", 0.75]], "relaxed_in": "r²SCAN", "starting_structure": "a calculated one from the Alexandria database"}, "values": {"filled_shells": {"Ti 3d": {"electrons_per_atom": 2.9, "centre_eV": -1.98, "lower_mark_eV": -5.0, "upper_mark_eV": -0.4}, "Ni 3d": {"electrons_per_atom": 8.8, "centre_eV": -2.21, "lower_mark_eV": -3.3, "upper_mark_eV": -1.1}, "Ga 4s": {"electrons_per_atom": 1.2, "centre_eV": -7.17, "lower_mark_eV": -9.0, "upper_mark_eV": -3.3}, "Ga 4p": {"electrons_per_atom": 2.7, "centre_eV": -3.1, "lower_mark_eV": -6.1, "upper_mark_eV": -0.8}}, "states_at_the_fermi_level_per_eV_per_atom": 0.47, "mean_states_per_eV_per_atom_in_ranges_from_the_fermi_level": {"−1.5 to 0 eV": 0.79, "−0.3 to 0 eV": 0.55, "0 to 0.3 eV": 0.55, "0 to 1.5 eV": 0.84}, "shares_at_the_fermi_level_percent": {"Ti 3d": 49, "Ni 3d": 29, "Ga 4p": 16, "Ga 4s": 1, "the rest": 5}, "states_at_the_fermi_level_per_eV_per_atom_of_its_element": {"Ti 3d": 0.7, "Ni 3d": 0.41, "Ga 4s": 0.018, "Ga 4p": 0.23}}, "ground_state": {"method": "r²SCAN", "program": "our DFT code", "energy_above_hull_meV_per_atom": 29, "magnetic_order": "antiferromagnetic"}, "notes_on_the_results": {"notes": ["Within 1.5 eV of the Fermi level the density of states, per eV and atom and averaged over about 0.1 eV, is highest (1.46) at the lower end of that range. Within 1.5 eV of the Fermi level it is lowest (0.46) at +0.05 eV.", "The remaining notes are on the crystal's structure and ground state.", "The crystal lies 29 meV per atom above another structure of this formula, a measured one (COD 1522447) in space group P-62m.", "In its magnetic order, a distortion shifts atoms by up to 0.02 Å, which is averaged out in the structure that is given."]}, "run_times": {"this_property": ["Our DFT code, r²SCAN single point with density of states (12 atoms, 400 k-points, 1,944-point k-mesh for the density of states, spin-polarised): 46 s on 16 vCPUs (AMD EPYC)."]}}